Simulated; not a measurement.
{"formula": "Mg14VSn", "space_group": "Amm2", "property": "orbital make-up of the electronic states", "method": {"name": "r²SCAN, with Löwdin's projections of the states", "program": "our DFT code", "known_error": "In our tests on 61 crystals, our DFT code and VASP agreed within 0.05 eV on a centre and 1 point on a share nine times in ten, but another choice of orbitals often changes a share by 10 to 60% of itself, and typically moves a centre by 0.1 eV, or by 0.3 for an early metal's d and 0.7 for a metal's p."}, "notes": ["Our DFT code projects the states on free atoms' orbitals, made orthogonal by Löwdin's method, and our own script averages over energy, so counts and shares are approximate.", "A shell's centre is the mean energy of the middle 80% of its filled states, over all its element's atoms, and its marks are the means around their 10% and 90% points. Its count includes its share of the bonds, so a formally empty shell has one too.", "Energies are from the Fermi level, and states are counted down to −17 eV. A shell may have gaps between its marks, so its centre is a mean and needn't be a level. Weight in a distant band can pull a mark far out, and the centre too.", "Densities of states are of both spins, and are converged to about 5%, except beside narrow peaks and in dips. Those at the Fermi level are averaged over about 0.1 eV, so beside a steep edge they take in its tail.", "These states are calculated without spin–orbit coupling, which would split Sn 5p.", "The remaining notes are on the crystal's structure and ground state.", "r²SCAN can give a metal moments that are too large, or that the real one lacks, and can choose the wrong order."], "caution": "Some of these results are doubtful; see the notes after them.", "structure": {"cell": {"a": 10.244, "b": 6.221, "c": 10.993}, "sites": [["Mg", "2a", 0, 0, 0.0003], ["Mg", "2a", 0, 0, 0.5], ["Mg", "4c", 0.2477, 0, 0.6661], ["Mg", "4c", 0.2523, 0, 0.1628], ["Mg", "4d", 0, 0.2495, 0.2513], ["Mg", "4e", 0.5, 0.2488, 0.2479], ["Mg", "8f", 0.2549, 0.2461, 0.9154], ["V", "2b", 0.5, 0, -0.0006], ["Sn", "2b", 0.5, 0, 0.5019]], "relaxed_in": "r²SCAN", "starting_structure": "a calculated one from the Alexandria database"}, "values": {"filled_shells": {"V 3d": {"electrons_per_atom": 4.1, "centre_eV": -1.25, "lower_mark_eV": -2.5, "upper_mark_eV": -0.5}, "Sn 5s": {"electrons_per_atom": 1.8, "centre_eV": -7.69, "lower_mark_eV": -8.8, "upper_mark_eV": -3.2}, "Sn 5p": {"electrons_per_atom": 4.0, "centre_eV": -3.03, "lower_mark_eV": -5.3, "upper_mark_eV": -1.0}}, "states_at_the_fermi_level_per_eV_per_atom": 0.36, "mean_states_per_eV_per_atom_in_ranges_from_the_fermi_level": {"−1.5 to 0 eV": 0.46, "−0.3 to 0 eV": 0.35, "0 to 0.3 eV": 0.39, "0 to 1.5 eV": 0.46}, "shares_at_the_fermi_level_percent": {"V 3d": 12, "Sn 5p": 6, "Sn 5s": 1, "the rest": 82}, "states_at_the_fermi_level_per_eV_per_atom_of_its_element": {"V 3d": 0.68, "Sn 5s": 0.035, "Sn 5p": 0.32}}, "ground_state": {"method": "r²SCAN", "program": "our DFT code", "energy_above_hull_meV_per_atom": 60, "magnetic_order": "antiferromagnetic"}, "notes_on_the_results": {"notes": ["Within 1.5 eV of the Fermi level the density of states, per eV and atom and averaged over about 0.1 eV, is highest (0.55) at −1.40 eV. Within 1.5 eV of the Fermi level it is lowest (0.35) at −0.10 eV.", "The rest of the states lies in shells that aren't named, such as most elements' outer s, or in no orbital, as between the atoms. At the Fermi level it is so large that the named shells are a poor description. Most metals' empty p shells aren't projected on, so their neighbours' counts and shares take in part of that weight."]}, "run_times": {"this_property": ["Our DFT code, r²SCAN single point with density of states (32 atoms, 6×6×6 k-mesh, 11×11×11 k-mesh for the density of states, spin-polarised): 20 min on 16 vCPUs (Intel Xeon)."]}}